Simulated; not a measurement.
{"formula": "NaMgPSO3·9H2O", "space_group": "P2_1", "property": "spin–orbit splittings at the band edges", "method": {"name": "r²SCAN with spin–orbit coupling", "program": "dft", "known_error": "In our tests on 11 semiconductors with no atom heavier than tellurium, r²SCAN's split-off energies were typically 5% under the measured ones (in Carrier and Wei, arXiv:cond-mat/0403409), while its gaps are usually too narrow, and its spin splittings have had only one test against measurement (Sakano et al., arXiv:1205.3005)."}, "notes": ["The bands, and so the gap, were made self-consistent with spin–orbit coupling, with no atom moved.", "The remaining notes are on the crystal's structure and ground state.", "The gap in r²SCAN+rVV10 is typically 20 to 30% too narrow, by our tests."], "values": {"r²SCAN_gap_without_the_coupling_eV": 4.82, "r²SCAN_gap_with_the_coupling_eV": 4.82, "valence_top_at": "Γ", "conduction_bottom_at": "Γ", "valence_spin_splitting_meV": 0, "valence_spin_splitting_coefficient_α_eV_Å": "under 0.05", "conduction_spin_splitting_meV": 0, "conduction_spin_splitting_coefficient_α_eV_Å": "under 0.05"}, "structure": {"cell": {"a": 6.226, "b": 12.155, "c": 8.657, "beta": 110.64}, "sites": [["Na", "2a", 0.0459, -0.0001, 0.1115], ["Mg", "2a", 0.3638, 0.5607, 0.7356], ["H", "2a", 0.0112, 0.779, 0.1752], ["H", "2a", 0.0078, 0.0339, 0.7625], ["H", "2a", 0.043, 0.9868, 0.4749], ["H", "2a", 0.0653, 0.708, 0.7942], ["H", "2a", 0.0761, 0.3831, 0.6337], ["H", "2a", 0.1262, 0.6888, 0.4689], ["H", "2a", 0.1385, 0.3655, 0.2461], ["H", "2a", 0.2208, 0.7846, 0.1184], ["H", "2a", 0.2464, 0.5347, 0.2412], ["H", "2a", 0.2609, 0.2882, 0.4028], ["H", "2a", 0.283, 0.6832, 0.952], ["H", "2a", 0.2807, 0.2062, 0.1791], ["H", "2a", 0.3625, 0.1827, 0.0306], ["H", "2a", 0.3846, 0.6928, 0.4875], ["H", "2a", 0.4106, 0.9958, 0.4554], ["H", "2a", 0.4503, 0.3741, 0.9297], ["H", "2a", 0.458, 0.8895, 0.3692], ["H", "2a", 0.4976, 0.9771, 0.9496], ["P", "2a", 0.346, 0.2075, 0.7115], ["O", "2a", 0.0742, 0.4649, 0.6298], ["O", "2a", 0.0651, 0.8114, 0.0918], ["O", "2a", 0.0935, 0.5049, 0.1833], ["O", "2a", 0.0983, 0.248, 0.6672], ["O", "2a", 0.1644, 0.2889, 0.2848], ["O", "2a", 0.1785, 0.6503, 0.8494], ["O", "2a", 0.2777, 0.6571, 0.5338], ["O", "2a", 0.3403, 0.1472, 0.126], ["O", "2a", 0.4237, 0.454, 0.9358], ["O", "2a", 0.4215, 0.9693, 0.3513], ["O", "2a", 0.4549, 0.2604, 0.5952], ["O", "2a", 0.4869, 0.2391, 0.8918], ["S", "2a", 0.3486, 0.0387, 0.6908]], "relaxed_in": "r²SCAN+rVV10", "starting_structure": "a calculated one from the Materials Cloud three-dimensional crystals database, as copied in the data set Massive Atomic Diversity"}, "ground_state": {"method": "r²SCAN+rVV10", "program": "dft", "energy_above_hull_meV_per_atom": 3, "magnetic_order": "none"}, "notes_on_the_results": {"notes": ["Without the coupling, neither edge is a threefold level that lies clear of the other bands, so no split-off energy is given.", "Spins at the valence edge: the band's two branches lie within 1 meV of each other. Near Γ they have no splitting that is linear in k, or one with a coefficient under 0.05 eV Å. The fit gives about 0.031, which is too small to be resolved here.", "Spins at the conduction edge: the band's two branches lie within 1 meV of each other. Near Γ they have no splitting that is linear in k, or one with a coefficient under 0.05 eV Å."]}, "run_times": {"this_property": ["r²SCAN single point, 2 runs (68 atoms): 13 s (20 k-points) and 43 s (81 k-points) on 16 vCPUs (AMD EPYC).", "r²SCAN single point with band energies, 3 runs (68 atoms, 20 k-points): from 23 s (bands at 10 k-points) to 68 s (bands at 69 k-points) on 16 vCPUs (AMD EPYC), summing to 2.0 min.", "r²SCAN+SOC single point with band energies (68 atoms, 20 k-points, with a search for the band edges over many further k-points): 3.9 min on 16 vCPUs (AMD EPYC).", "Together these used 1.8 vCPU-hours."]}}